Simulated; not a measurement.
{"formula": "VO(PO4)", "space_group": "Cc", "property": "phonon spectrum", "method": {"name": "harmonic phonons by finite displacements in r²SCAN", "program": "The DFT code for the forces and phonopy 4.13 for the dynamical matrices, with our own scripts for the force constants, their interpolation and the sums", "known_error": "In our tests of r²SCAN on insulators without moments, the highest optical frequency at Γ, without any longitudinal shift, was typically 1.3% from the measured one (91 crystals) and the entropy at 298 K 1.2% (62), with nine in ten within about 6 and 4%, but one soft polar mode was 30% too low. Those tests had phonopy's usual interpolation, and not this one, which hasn't been tested against measurement. It's least sure for the softest sound waves, which it can make too stiff or too soft, and so for the displacements, above all in layers, chains or molecules."}, "notes": ["The force constants are from frozen waves at 6 distinct wavevectors, on a superlattice that is at least 10 Å across. One further wave was calculated apart, and the interpolation doesn't use it.", "The LO–TO splitting is from Born charges and ε∞ found by perturbation theory with r²SCAN.", "The optical frequencies at Γ are without the shift of the longitudinal modes.", "The sums over the modes are given whether or not the crystal survives to each temperature, and leave out anharmonicity and thermal expansion.", "An instability between the calculated wavevectors could be missed, as could a weak one to a uniform strain.", "The Debye temperature is that of a Debye spectrum with the same mean frequency, and can lie far from the usual one, which rests on the sound waves.", "Wavevectors q are in the reciprocal axes of the conventional cell.", "The remaining notes are on the crystal's structure and ground state.", "In our tests on thirteen oxides of pentavalent V, the gap in r²SCAN was from 13% narrower than the measured one to 30% wider, and more often wider."], "structure": {"cell": {"a": 7.241, "b": 6.946, "c": 7.253, "beta": 116.2}, "sites": [["V", "4a", 0, 0.2308, 0], ["P", "4a", 0.2084, 0.3753, 0.7094], ["O", "4a", 0.0482, 0.4936, 0.0433], ["O", "4a", 0.0989, 0.2445, 0.7983], ["O", "4a", 0.1932, 0.1548, 0.1932], ["O", "4a", 0.3059, 0.2461, 0.6056], ["O", "4a", 0.3739, 0.4956, 0.8789]], "relaxed_in": "r²SCAN", "starting_structure": "a calculated one from the Materials Project"}, "values": {"has_imaginary_modes": false, "highest_frequency_cm-1": 1202, "optical_frequencies_at_gamma_cm-1": [107, 130, 150, 156, 165, 193, 224, 232, 246, 289, 292, 298, 312, 329, 340, 351, 366, 378, 426, 429, 450, 458, 470, 544, 567, 589, 614, 634, 640, 928, 939, 978, 988, 1004, 1010, 1038, 1070, 1074, 1160], "highest_longitudinal_frequency_at_gamma_cm-1": 1201, "frequencies_at_zone_boundary_cm-1": {"q = (1/2, 1/2, 1/2)": [67, 95, 104, 128, 130, 149, 186, 200, 204, 219, 236, 258, 285, 295, 310, 314, 317, 344, 345, 361, 392, 419, 433, 441, 481, 494, 534, 577, 591, 604, 633, 661, 932, 961, 986, 1003, 1009, 1024, 1060, 1069, 1124, 1194], "q = (0, 0, 1/2)": [73, 73, 117, 117, 123, 123, 156, 156, 193, 193, 242, 242, 284, 284, 310, 310, 328, 328, 379, 379, 424, 424, 460, 460, 477, 477, 543, 543, 604, 604, 641, 641, 938, 938, 988, 988, 1026, 1026, 1067, 1067, 1163, 1163], "q = (1/2, 1/2, 0)": [76, 107, 110, 118, 135, 153, 174, 182, 218, 223, 248, 258, 262, 294, 304, 319, 333, 349, 356, 373, 389, 406, 424, 447, 462, 484, 541, 563, 609, 617, 642, 658, 932, 964, 981, 995, 1025, 1031, 1050, 1065, 1128, 1184], "q = (1, 0, 0)": [83, 112, 134, 143, 152, 154, 205, 207, 212, 213, 236, 281, 285, 303, 305, 318, 329, 330, 360, 378, 390, 398, 417, 452, 480, 487, 514, 590, 606, 620, 637, 643, 943, 956, 986, 1004, 1009, 1041, 1057, 1060, 1159, 1164], "q = (1, 0, 1/2)": [96, 96, 130, 130, 164, 164, 193, 193, 231, 231, 265, 265, 282, 282, 321, 321, 337, 337, 360, 360, 384, 384, 422, 422, 481, 481, 566, 566, 607, 607, 647, 647, 950, 950, 997, 997, 1032, 1032, 1049, 1049, 1164, 1164]}, "dispersion_cm-1": {"(ζ, 0, 0)": {"ζ = 0": [0, 0, 0, 107, 130, 151, 156, 165, 193, 224, 232, 249, 289, 293, 301, 312, 338, 340, 360, 378, 426, 429, 449, 452, 458, 470, 544, 572, 593, 614, 634, 640, 939, 950, 988, 988, 1007, 1038, 1069, 1073, 1153, 1160], "ζ = 1/2*": [84, 89, 127, 133, 144, 152, 178, 193, 197, 227, 242, 256, 276, 289, 311, 317, 329, 336, 371, 381, 395, 420, 428, 450, 466, 475, 543, 559, 598, 603, 646, 647, 952, 954, 985, 1002, 1025, 1026, 1050, 1069, 1155, 1156], "ζ = 1": [83, 112, 134, 143, 152, 154, 205, 207, 212, 213, 236, 281, 285, 303, 305, 318, 329, 330, 360, 378, 390, 398, 417, 452, 480, 487, 514, 590, 606, 620, 637, 643, 943, 956, 986, 1004, 1009, 1041, 1057, 1060, 1159, 1164]}, "(0, ζ, 0)": {"ζ = 0": [0, 0, 0, 107, 131, 150, 157, 165, 196, 224, 232, 246, 292, 298, 311, 318, 329, 341, 351, 366, 402, 426, 432, 450, 460, 532, 546, 567, 589, 623, 634, 640, 928, 959, 978, 1004, 1010, 1038, 1069, 1074, 1145, 1163], "ζ = 1/2*": [60, 82, 97, 128, 162, 169, 177, 190, 210, 225, 234, 264, 287, 294, 301, 308, 329, 349, 353, 369, 392, 417, 428, 444, 466, 502, 525, 579, 595, 614, 624, 659, 942, 959, 982, 1008, 1015, 1041, 1056, 1070, 1144, 1153], "ζ = 1": [83, 112, 134, 143, 152, 154, 205, 207, 212, 213, 236, 281, 285, 303, 305, 318, 329, 330, 360, 378, 390, 398, 417, 452, 480, 487, 514, 590, 606, 620, 637, 643, 943, 956, 986, 1004, 1009, 1041, 1057, 1060, 1159, 1164]}, "(0, 0, ζ)": {"ζ = 0": [0, 0, 0, 107, 130, 151, 156, 165, 193, 224, 235, 246, 289, 296, 300, 312, 340, 341, 361, 378, 425, 429, 449, 458, 470, 470, 544, 570, 589, 614, 634, 640, 938, 939, 987, 988, 1010, 1038, 1069, 1070, 1160, 1162], "ζ = 1/4*": [40, 45, 74, 116, 134, 141, 157, 160, 181, 223, 238, 239, 283, 293, 309, 311, 333, 334, 366, 382, 425, 426, 454, 462, 471, 474, 542, 558, 596, 610, 637, 642, 938, 939, 988, 988, 1015, 1035, 1068, 1069, 1161, 1163], "ζ = 1/2": [73, 73, 117, 117, 123, 123, 156, 156, 193, 193, 242, 242, 284, 284, 310, 310, 328, 328, 379, 379, 424, 424, 460, 460, 477, 477, 543, 543, 604, 604, 641, 641, 938, 938, 988, 988, 1026, 1026, 1067, 1067, 1163, 1163]}}, "density_of_states": {"bin_width_cm-1": 100, "percent_of_modes": [5, 15, 14, 16, 12, 6, 9, 0, 0, 8, 11, 5, 0]}, "mean_frequency_cm-1": 505, "mean_frequency_by_element_cm-1": {"V": 369, "P": 629, "O": 507}, "debye_temperature_of_the_mean_frequency_K": 969, "widest_gap_cm-1": 266, "branch_groups": [{"branches": 32, "range_cm-1": [0, 662], "kinetic_energy_percent": {"O": 71, "V": 17, "P": 12}}, {"branches": 2, "range_cm-1": [928, 964], "kinetic_energy_percent": {"O": 64, "P": 35}}, {"branches": 6, "range_cm-1": [978, 1074], "kinetic_energy_percent": {"O": 76, "P": 16}}, {"branches": 2, "range_cm-1": [1124, 1202], "kinetic_energy_percent": {"O": 70, "P": 26}}], "zero_point_energy_meV_per_atom": 93.9, "vibrational_free_energy_meV_per_atom": {"50 K": 94, "100 K": 93, "200 K": 86, "298 K": 74, "600 K": 4, "1000 K": -139}, "vibrational_entropy_J_per_K_mol_atoms": {"50 K": 0.8, "100 K": 3.4, "200 K": 9.5, "298 K": 15.1, "600 K": 28.3, "1000 K": 39.9}, "isochoric_heat_capacity_J_per_K_mol_atoms": {"50 K": 1.9, "100 K": 5.9, "200 K": 12.1, "298 K": 16.0, "600 K": 21.4, "1000 K": 23.5}, "isochoric_specific_heat_at_298_K_J_per_g_K": 0.69, "mean_on_site_force_constant_N_per_m": {"V": 629, "P": 938, "O": 347}, "rms_displacement_along_one_axis_at_298_K_Å": {"V": 0.075, "P": 0.07, "O": 0.097}, "rms_displacement_along_one_axis_at_0_K_Å": {"V": 0.039, "P": 0.04, "O": 0.059}, "rms_displacement_by_axis_at_298_K_Å": {"V": {"a": 0.07, "b": 0.078, "c": 0.072}, "P": {"a": 0.066, "b": 0.069, "c": 0.067}, "O": {"a": 0.097, "b": 0.092, "c": 0.097}}}, "measured": ["Measured on VOPO4 (phase not stated): standard entropy 125.1 J/(mol K) (298 K)."], "ground_state": {"method": "r²SCAN", "program": "dft", "energy_above_hull_meV_per_atom": 0, "magnetic_order": "none"}, "notes_on_the_results": {"notes": ["For the interpolation, each force constant, apart from the dipoles' part, which is summed by Ewald's method, is shared among its pair's periodic images, with weights that fall as the seventh power of their distance, and the shares are then adjusted to meet Born and Huang's conditions of rotational invariance and zero stress. That leaves the modes at the superlattice's own wavevectors as they were calculated.", "Calculated apart, the lowest mode is 36 cm⁻¹ at q = (1/8, 1/8, 1/8), where the interpolation gives 36.", "The zone's boundary is listed only where a wave doubles the cell. The softest mode there has 52% of its kinetic energy on O and 39% on V.", "The dispersion's lines are in the reciprocal axes of the conventional cell, and run from Γ up to the wave that doubles the primitive cell. A point with * is interpolated, which is least sure for the lowest branches, and can make a real mode imaginary, or an imaginary one real. At ζ = 0 the longitudinal modes have their shift for that direction."]}, "run_times": {"this_property": ["r²SCAN single point, 2 runs (14 atoms, 144 k-points): 26 s each on 4 vCPUs (AMD EPYC).", "r²SCAN single point, 231 runs: from 8 s (14 atoms, 144 k-points) to 1.9 min (112 atoms, 18 k-points) on 16 vCPUs (AMD EPYC), summing to 1.8 h.", "r²SCAN DFPT permittivity and Born charges with their ground state (14 atoms, 96 k-points, further k-points of its own for the field's response): 22 s on 16 vCPUs (AMD EPYC).", "phonopy, phonon spectrum and thermal properties from given force constants (14 atoms): 5 s on 4 vCPUs (AMD EPYC).", "phonopy, phonon spectrum and thermal properties from given force constants (14 atoms): 34 s on 1 vCPU (Intel Xeon).", "phonopy, phonon density of states from given force constants (14 atoms): 13 s on 1 vCPU (Intel Xeon).", "phonopy, phonon dispersion from given force constants (14 atoms): 1 s on 1 vCPU (Intel Xeon).", "Together these used 30 vCPU-hours."]}}